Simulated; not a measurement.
{"formula": "Hf3GeN2", "space_group": "P6_3/mmc", "property": "Bader charges", "method": {"name": "r²SCAN, with Bader's analysis of the density", "program": "our DFT code", "known_error": "In our tests on over 100 crystals, our DFT code's and VASP's mean charges of an element differed by 0.01 e in the median, and by about 0.3 e at most, in perchlorates, where our DFT code's match a calculation with all the electrons."}, "notes": ["Sites are numbered by element in the order of the structure's list, and are given only where an element's atoms differ by 0.05 e or more.", "A Bader charge is not an oxidation state: in a salt it's usually smaller, and in an alloy it also counts how the atoms share the space.", "Our own script averages the atoms' charges, and gives any maximum of the density on a bond between two like atoms of a non-metal or metalloid to those atoms.", "Electrons between the atoms, as in an electride, count as an atom's unless the density has a maximum there.", "The values leave out spin–orbit coupling."], "structure": {"cell": {"a": 3.182, "c": 19.034}, "sites": [["Hf", "2a", 0, 0, 0], ["Hf", "4f", "1/3", "2/3", 0.138], ["Ge", "2b", 0, 0, 0.25], ["N", "4f", "1/3", "2/3", 0.5673]], "relaxed_in": "r²SCAN", "starting_structure": "a calculated one from the Open Quantum Materials Database"}, "values": {"mean_charges_e": {"Hf": 1.71, "Ge": -1.16, "N": -1.98}, "charges_of_unlike_sites_e": {"Hf1": 2.1, "Hf2": 1.51}, "mean_basin_volumes_Å3": {"Hf": 12.7, "Ge": 21.6, "N": 11.9}}, "ground_state": {"method": "r²SCAN", "program": "our DFT code", "energy_above_hull_meV_per_atom": 97, "magnetic_order": "none"}, "run_times": {"this_property": ["Our DFT code, r²SCAN single point with Bader charges (12 atoms, 768 k-points): 37 s on 4 vCPUs (AMD EPYC)."]}}